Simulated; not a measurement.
{"reaction": "[Lu(NEt2)3]2 → 2 Lu(NEt2)3", "what": "Splitting the dimer of tris(diethylamido)lutetium, in the gas", "ligands": {"NEt2": "diethylamido"}, "about": "Each species is calculated as one uncharged molecule in vacuum, in its lowest form found, whatever its form in a real solid, liquid or vapour. Molecules are chosen to fill series, and some have never been made.", "series": ["Splitting the dimer of M(NEt2)3, in the gas", "Splitting the dimer of LuZ3, in the gas"], "method": {"program": "The DFT code, in Gaussian basis sets, with all electrons and scalar relativity (X2C).", "structures": "Shapes, conformers and spins were searched with the learned potential OrbMol-v2. The lowest few of each spin were then relaxed in PBE0-D3(BJ), which also gave the harmonic vibrations. That used x2c-TZVPPall on C and H, and the energies' basis on other atoms.", "energies": "Single points on those structures, each with a search for lower electronic states, in x2c-TZVPPall (quadruple zeta from K on) with added diffuse functions, and with no counterpoise correction. Open shells are unrestricted, and so is a singlet where that lowers it. Each species has the spin that is lowest in ωB97M-V, which is the main method. ωB97M(2) is a double hybrid.", "thermal_terms": "An ideal gas at 1 bar, of rigid rotors with PBE0-D3(BJ)'s unscaled harmonic vibrations. The entropy of modes under about 100 cm⁻¹ is damped by Grimme's formula. Only one conformer counts, so entropies and free energies of floppy molecules are rough. All the methods share these terms, and the spin–orbit shift.", "charges_and_bond_orders": "Intrinsic charges and spin populations come from the DFT code's own form of intrinsic atomic orbitals, and bond orders are Wiberg–Mayer indices in similar orbitals.", "spin_orbit_coupling": "Its shift is that of self-consistent two-component PBE0, in a triple-zeta basis with spin–orbit core potentials on heavy atoms. A light degenerate radical has its first-order lowering instead, and a free F, Cl or Br atom has its hydride's shift plus that lowering (an atom's from the DFT code's built-in PBE atom)."}, "check_against_measurements": "This reaction counts as unchecked, as the check had too few cases like it. On 20 measured enthalpies of splitting dimers (halides of Li, Na, K, Al, Ga, In, Sn and Fe, and Al2Me6), ωB97M-V is off by a mean of 5 kJ/mol (3.1%), and passes the marks that were set beforehand.", "check_of_the_search": "Of 139 random reactions that were searched again, with 2.5 times the effort and other random starts, 0 of 263 species and 2 of 32 saddles came out over 4 kJ/mol lower. The largest fall in a barrier was 41 kJ/mol (13%). The reaction enthalpies moved by a mean of 0.1 kJ/mol (0.04%). That leaves out 1 whose repeat hadn't ended.", "products_less_reactants": {"enthalpy_at_298_K_kJ_per_mol": {"ωB97M-V": 251.5, "PBE0-D3(BJ)": 240.7, "r²SCAN-D4": 228.3, "ωB97M(2)": 248.7}, "agreement": "The 4 values agree on its sign. They span 23 kJ/mol, or 9% of ωB97M-V's.", "its_parts_kJ_per_mol": {"ωB97M-V electronic energy": 266.4, "spin–orbit shift": -0.4, "PBE0-D3(BJ) zero-point energy": -15.0, "heating to 298 K": 0.4}, "PBE0-D3(BJ)_entropy_at_298_K_J_per_mol_K": 245, "ωB97M-V_Gibbs_energy_at_1_bar_kJ_per_mol": {"298 K": 178, "500 K": 128, "700 K": 80}, "D3(BJ)_dispersion's_part_of_PBE0's_value_kJ_per_mol": 75.2}, "ceilings_on_the_rate": {"method": "A rough ceiling, as no path was searched: the equilibrium constant, times the rate at which the two products would rejoin if every collision of hard spheres 5 Å across did so, and at most kT/h. A barrier to rejoining, a change of spin or the need to line up makes the real rate lower, perhaps by powers of ten. It's the forward rate alone, in the high-pressure limit, so a small molecule at a reactor's pressure can be far slower, and a surface far faster. The rates aren't checked against measurements, and an error of 10 kJ/mol changes one 8-fold at 300 °C. The methods share their entropies, whose error can be tenfold too, and isn't in the spread.", "200 °C": {"log10_of_the_rate_per_s": {"ωB97M-V": -5.8, "PBE0-D3(BJ)": -4.6, "r²SCAN-D4": -3.2, "ωB97M(2)": -5.5}, "spread_across_methods_in_powers_of_ten": 2.6, "in_ωB97M-V": {"set_by": "the products' parting", "ΔH_kJ_per_mol": 249, "log10_of_the_prefactor_of_exp(−ΔH/RT)_per_s": 21.7}}, "300 °C": {"log10_of_the_rate_per_s": {"ωB97M-V": -1.0, "PBE0-D3(BJ)": 0.0, "r²SCAN-D4": 1.1, "ωB97M(2)": -0.7}, "spread_across_methods_in_powers_of_ten": 2.1, "in_ωB97M-V": {"set_by": "the products' parting", "ΔH_kJ_per_mol": 247, "log10_of_the_prefactor_of_exp(−ΔH/RT)_per_s": 21.6}}, "400 °C": {"log10_of_the_rate_per_s": {"ωB97M-V": 2.4, "PBE0-D3(BJ)": 3.2, "r²SCAN-D4": 4.2, "ωB97M(2)": 2.6}, "spread_across_methods_in_powers_of_ten": 1.8, "in_ωB97M-V": {"set_by": "the products' parting", "ΔH_kJ_per_mol": 246, "log10_of_the_prefactor_of_exp(−ΔH/RT)_per_s": 21.4}}}, "species": [{"species": "[Lu(NEt2)3]2", "name": "tris(diethylamido)lutetium dimer", "formula": "C24H60Lu2N6", "spin": "singlet", "starts_relaxed": {"by the learned potential": 144, "by DFT, until clearly higher": 3}, "in_PBE0-D3(BJ)": {"bonds_to_the_centre": [{"ligand": "NEt2", "count": 2, "distances_Å": {"Lu–N": 2.142}, "bond_order": 0.81, "relaxed_force_constant_N_per_m": 205, "ligand's_intrinsic_charge_e": -0.41}, {"ligand": "NEt2", "count": 2, "distances_Å": {"Lu–N": 2.121}, "bond_order": 0.89, "relaxed_force_constant_N_per_m": 232, "ligand's_intrinsic_charge_e": -0.38}, {"ligand": "NEt2", "count": 2, "binds": "bridging", "distances_Å": {"Lu–N": [2.333, 2.335]}, "sum_of_those_bonds'_orders": 0.98, "ligand's_intrinsic_charge_e": -0.33}], "angles_degrees": {"N–Lu–N": [86, 108, 113, 115, 121]}, "distance_between_the_centres_Å": 3.389, "bond_order_between_the_centres": 0.04, "centre's_charge_e": {"intrinsic": 1.1, "Bader": 2.07}, "dipole_moment_D": 0.85, "highest_filled_level_eV": -5.26, "orbital_gap_eV": 4.95, "zero_point_energy_kJ_per_mol": 2176.4, "entropy_at_298_K_J_per_mol_K": 1119, "strongest_harmonic_infrared_bands_[cm⁻¹,km/mol]": [[2924, 356], [2947, 257], [3040, 205], [3117, 294], [3124, 228]], "atoms_Å": "Lu 0.000 0.000 0.000; C 1.160 2.935 -0.947; C 1.075 2.090 -2.203; N 0.535 0.789 -1.918; C 0.691 -0.134 -3.012; C -0.183 0.141 -4.231; H 0.170 3.090 -0.510; H 1.798 2.455 -0.198; H 1.578 3.922 -1.151; H 0.481 2.640 -2.952; H 2.086 2.000 -2.638; H 0.471 -1.154 -2.660; H 1.746 -0.168 -3.342; H -1.240 0.146 -3.956; H -0.032 -0.616 -5.003; H 0.051 1.113 -4.669; C 4.034 -0.108 0.061; C 2.831 -1.042 0.051; N 1.763 -0.679 0.963; C 2.120 -0.787 2.359; C 2.469 -2.194 2.829; H 3.724 0.911 -0.181; H 4.525 -0.090 1.036; H 4.776 -0.424 -0.676; H 3.180 -2.072 0.229; H 2.427 -1.053 -0.970; H 1.277 -0.429 2.958; H 2.957 -0.119 2.618; H 2.618 -2.212 3.911; H 3.386 -2.562 2.365; H 1.667 -2.893 2.581; C -0.037 -3.568 -0.378; C -1.366 -3.062 0.162; N -1.644 -1.652 -0.135; C -2.136 -1.496 -1.514; C -3.596 -1.858 -1.744; H 0.021 -3.458 -1.463; H 0.790 -3.013 0.072; H 0.098 -4.627 -0.149; H -2.175 -3.698 -0.220; H -1.371 -3.210 1.247; H -1.993 -0.455 -1.827; H -1.519 -2.085 -2.204; H -3.790 -2.908 -1.519; H -4.257 -1.247 -1.125; H -3.860 -1.696 -2.792; Lu -2.889 -0.735 1.611; C -5.084 -2.841 1.506; C -5.844 -1.553 1.235; N -4.969 -0.408 1.261; C -5.689 0.840 1.254; C -6.450 1.145 -0.033; H -4.303 -3.008 0.754; H -4.616 -2.835 2.495; H -5.742 -3.710 1.458; H -6.368 -1.660 0.272; H -6.640 -1.451 1.994; H -4.984 1.660 1.437; H -6.406 0.876 2.094; H -5.777 1.137 -0.893; H -6.927 2.127 0.020; H -7.234 0.408 -0.217; C -4.366 -0.544 4.754; C -3.197 -1.509 4.779; N -2.444 -1.488 3.550; C -1.128 -2.054 3.697; C -1.087 -3.542 4.025; H -4.014 0.483 4.615; H -5.053 -0.770 3.936; H -4.927 -0.584 5.690; H -3.579 -2.516 5.018; H -2.538 -1.242 5.623; H -0.552 -1.516 4.473; H -0.557 -1.895 2.766; H -0.058 -3.908 4.064; H -1.633 -4.121 3.276; H -1.548 -3.740 4.994; C 0.286 2.380 2.673; C -0.937 1.475 2.708; N -1.491 1.124 1.391; C -2.190 2.279 0.822; C -2.747 1.999 -0.559; H 1.116 1.901 2.146; H 0.080 3.335 2.187; H 0.626 2.594 3.688; H -0.678 0.555 3.238; H -1.716 1.952 3.322; H -3.007 2.591 1.491; H -1.527 3.152 0.761; H -1.948 1.790 -1.279; H -3.440 1.152 -0.555; H -3.304 2.861 -0.929"}}, {"species": "Lu(NEt2)3", "name": "tris(diethylamido)lutetium", "formula": "C12H30LuN3", "spin": "singlet", "starts_relaxed": {"by the learned potential": 52, "by DFT, until clearly higher": 2}, "in_PBE0-D3(BJ)": {"bonds_to_the_centre": [{"ligand": "NEt2", "count": 3, "distances_Å": {"Lu–N": 2.134}, "bond_order": 0.83, "relaxed_force_constant_N_per_m": 215, "ligand's_intrinsic_charge_e": -0.37}], "angles_degrees": {"N–Lu–N": [109, 115, 116]}, "centre's_charge_e": {"intrinsic": 1.1, "Bader": 2.06}, "dipole_moment_D": 3.36, "highest_filled_level_eV": -5.18, "orbital_gap_eV": 4.41, "zero_point_energy_kJ_per_mol": 1080.7, "entropy_at_298_K_J_per_mol_K": 682, "strongest_harmonic_infrared_bands_[cm⁻¹,km/mol]": [[1195, 259], [1226, 195], [2920, 204], [2927, 714], [2936, 205]], "atoms_Å": "Lu 0.000 0.000 0.000; C 2.446 -0.581 -1.349; C 2.913 0.526 -0.413; N 1.813 1.075 0.333; C 2.224 2.176 1.156; C 1.073 2.757 1.952; H 3.264 -0.990 -1.944; H 2.019 -1.431 -0.795; H 1.712 -0.200 -2.079; H 3.414 1.301 -1.019; H 3.698 0.113 0.247; H 3.020 1.865 1.856; H 2.675 2.977 0.542; H 0.647 2.008 2.625; H 0.273 3.106 1.295; H 1.404 3.601 2.561; C -0.963 2.541 -1.635; C -1.978 2.379 -0.516; N -1.790 1.131 0.179; C -2.889 0.794 1.052; C -2.991 1.651 2.308; H -1.093 3.485 -2.167; H 0.063 2.529 -1.248; H -1.073 1.736 -2.372; H -2.993 2.427 -0.946; H -1.899 3.254 0.151; H -2.782 -0.253 1.360; H -3.846 0.858 0.504; H -2.076 1.568 2.900; H -3.832 1.335 2.931; H -3.136 2.705 2.064; C -1.432 -2.311 -0.921; C -1.025 -2.765 0.475; N -0.182 -1.795 1.122; C 0.320 -2.276 2.379; C 1.126 -1.225 3.114; H -2.056 -3.049 -1.424; H -0.548 -2.179 -1.566; H -2.018 -1.380 -0.899; H -1.941 -2.969 1.057; H -0.510 -3.738 0.382; H 0.944 -3.175 2.234; H -0.513 -2.602 3.027; H 1.955 -0.866 2.501; H 1.533 -1.623 4.046; H 0.500 -0.364 3.363"}}], "notes_on_the_results": {"remarks": ["The dimer is bridged by 2 NEt2."]}, "run_times": ["search over shapes, conformers and spins, with the learned potential OrbMol-v2, 2 runs (46 to 92 atoms): 452 to 3,796 s each on 4 vCPUs (Intel Xeon).", "PBE0-D3(BJ) relaxations and vibrations, in the DFT code (92 atoms): 222 s on one H200.", "single points in four functionals, with PBE0's charges and bond orders, in the DFT code (92 atoms): 96 s on one H200.", "PBE0-D3(BJ) relaxations and vibrations, in the DFT code (46 atoms): 1,466 s on 16 vCPUs (AMD EPYC).", "single points in four functionals, with PBE0's charges and bond orders, in the DFT code (46 atoms): 523 s on 16 vCPUs (AMD EPYC).", "PBE0 single points without and with spin–orbit coupling, in the DFT code (92 atoms): 108 s on 32 vCPUs (AMD EPYC).", "PBE0 single points without and with spin–orbit coupling, in the DFT code (46 atoms): 68 s on 16 vCPUs (AMD EPYC)."]}